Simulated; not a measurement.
{"material": "amorphous In₅₈Sn₁₉W₁₄Si₉ oxide", "family": "amorphous oxide semiconductors", "design": {"base": "In", "second": "W", "second_percent": 14, "third": "Si", "third_percent": 9, "fourth": "Sn", "fourth_percent": 19}, "nominal_atomic_percent": {"In": 20.35, "O": 64.91, "Si": 3.16, "Sn": 6.67, "W": 4.91}, "method": "One cell of this glass, which learned potentials quenched from the melt and DFT then relaxed. One cell's values scatter about the glass's. Springs kept the hot anions from pairing. So fast a quench leaves more disorder than a real glass has, and the composition may really crystallise or unmix. VASP then calculated the cells in r²SCAN+rVV10 at one k-point, without spin. A cell counts as relaxed if no force is over 0.15 eV/Å. A learned potential proposes how the ions follow a strain or a field, and directions in which it slides are pinned. That can leave one cell's modulus a fifth too high. The moduli are Voigt's averages, an upper bound. Neighbours are counted within 1.32 times the cation's usual distance to its three nearest anions, and their means are over the cations. The mean bond length averages each kind of bond's median. The formation energy is from the elements' crystals and molecules, whose runs had their own cutoff and k-meshes, with no correction. The electrons' responses are plain r²SCAN's. ε∞ is from our DFT code, by perturbation theory on a 3×3×3 mesh, with the cells as VASP had relaxed them. The ions' part of κ is VASP's, with Born charges from a finite field at one k-point. The spectrum is VASP's, of independent electrons on a 3×3×3 mesh, with the empty bands raised by HSE06's shift. Tauc's line is fitted where α is 30,000 to 200,000 per cm, and no gap is given where it ends well below the cells' lowest transitions. The index is at 633 nm, from our DFT code's ε∞, with that spectrum's dispersion.", "check_against_measurements": {"summary": "Against measurements on dense films and bulk glasses of oxides and oxynitrides, this method's mean error, and its root-mean-square error in a change, were: density 1% low and 5% (45 cases); Young's modulus 18% low and 21% (29 cases); index 1% high and 3% (34 cases); dielectric constant κ 3% low and 37% (76 cases); Tauc gap 13% low and 23% (31 cases, and 1 with no value). Over amorphous materials of all sorts, they were 1% high and 2% for 50 bond lengths, and 1% high and 13% for 53 coordination numbers. No formation energy or thermal conductivity was compared. Those cases had ε∞ from VASP's finite field at one k-point, so the index and κ with our DFT code's ε∞ haven't been compared with measurements.", "properties": {"density": {"bar": "met", "least_change_taken_as_resolved": "12%"}, "Young's modulus": {"bar": "missed, with an error in a change of 21% (23% among films), against a bar of 11% and 64% for predicting no change", "least_change_taken_as_resolved": "26%"}, "refractive index": {"bar": "missed, with an error in a change of 4.1% among films, against a bar of 3.5% and 19% for predicting no change", "least_change_taken_as_resolved": "7%"}, "dielectric constant κ": {"bar": "missed, with an error in a change of 37% (45% among films), against a bar of 15% and 90% for predicting no change", "least_change_taken_as_resolved": "57%"}, "mean bond length": {"bar": "missed, with an error in a change of 2.7% among films, against a bar of 2% and 22% for predicting no change", "least_change_taken_as_resolved": "4%"}, "mean coordination number": {"bar": "missed, with an error in a change of 13% (15% among films), against a bar of 10% and 69% for predicting no change", "least_change_taken_as_resolved": "17%"}}}, "atoms_in_the_cell": {"In": 20, "O": 63, "Si": 3, "Sn": 6, "W": 5}, "density_g_per_cm3": 6.134, "youngs_modulus_gpa": 61.15, "mean_coordination": 5.382, "mean_bond_length_angstrom": 2.065, "formation_energy_ev_per_atom": -1.942, "static_dielectric_constant": 13.723, "refractive_index": 2.002, "tauc_gap_ev": 2.995, "bulk_modulus_gpa": 63.402, "shear_modulus_gpa": 22.83, "electronic_dielectric_constant": 3.837, "hse06_gap_between_levels_at_gamma_ev": 2.856, "failures": [], "structure_from_the_learned_potential": {"cubic_cell_side_angstrom": 11.097, "positions_angstrom": {"In": [[0.019, 2.907, 9.957], [2.58, 4.998, 8.749], [4.949, 6.076, 5.945], [1.917, 9.401, 3.413], [3.269, 3.407, 4.616], [7.711, 8.281, 3.903], [3.906, 1.597, 10.225], [1.516, 7.409, 0.173], [1.842, 6.399, 5.616], [3.626, 9.82, 1.072], [7.546, 6.509, 8.182], [5.684, 0.55, 4.192], [3.182, 9.891, 6.673], [9.485, 2.0, 7.28], [4.281, 6.49, 2.667], [10.739, 3.373, 4.434], [0.907, 8.053, 8.029], [6.09, 1.064, 7.821], [8.635, 1.938, 1.429], [2.519, 4.38, 0.762]], "O": [[8.422, 8.723, 5.902], [4.077, 1.852, 8.086], [3.322, 5.561, 4.416], [5.222, 10.257, 7.72], [0.753, 3.068, 0.766], [7.004, 5.283, 9.821], [2.212, 2.829, 6.282], [5.792, 7.282, 4.149], [0.525, 10.336, 4.508], [5.811, 6.724, 1.283], [2.833, 0.081, 2.486], [10.647, 7.12, 1.194], [3.273, 5.954, 7.153], [10.463, 1.33, 5.467], [10.625, 1.106, 8.93], [1.758, 9.024, 1.376], [0.914, 7.352, 3.789], [8.973, 3.467, 5.782], [1.653, 8.394, 6.142], [1.563, 2.722, 3.484], [2.69, 9.252, 8.589], [3.827, 8.514, 3.238], [1.815, 0.679, 10.746], [1.982, 2.934, 8.918], [5.0, 3.921, 5.824], [10.461, 3.793, 8.097], [1.377, 5.503, 10.37], [7.978, 8.672, 1.827], [9.447, 6.265, 7.48], [6.917, 4.122, 3.768], [6.813, 1.554, 2.615], [4.089, 4.75, 10.25], [3.832, 7.92, 10.739], [9.071, 2.865, 10.702], [6.53, 9.092, 10.449], [6.881, 3.463, 0.944], [8.177, 0.115, 0.503], [6.04, 1.763, 9.897], [0.449, 8.878, 9.87], [5.566, 7.258, 8.778], [10.636, 9.715, 7.513], [5.639, 10.292, 1.791], [0.123, 5.02, 5.697], [8.279, 8.499, 8.662], [3.398, 2.457, 0.91], [4.34, 10.674, 10.456], [7.526, 2.86, 7.962], [1.913, 0.492, 7.604], [6.266, 9.687, 4.373], [6.528, 1.574, 5.817], [9.545, 2.085, 3.231], [4.566, 4.393, 2.21], [0.816, 6.015, 7.83], [6.897, 5.599, 6.475], [11.084, 0.414, 2.179], [8.914, 10.398, 3.794], [2.439, 6.179, 1.702], [10.78, 4.778, 2.83], [8.199, 0.133, 7.541], [4.418, 8.168, 5.988], [3.982, 10.38, 4.855], [4.674, 2.257, 3.552], [9.175, 6.888, 3.697]], "Si": [[4.867, 8.801, 4.548], [2.521, 2.034, 7.613], [10.595, 5.192, 7.248]], "Sn": [[0.953, 10.777, 9.289], [7.262, 3.32, 9.963], [6.981, 3.616, 5.902], [1.698, 1.526, 1.727], [5.285, 6.313, 10.578], [4.696, 9.09, 9.253]], "W": [[10.693, 6.537, 2.847], [5.956, 3.285, 2.546], [7.083, 9.84, 0.856], [10.321, 0.331, 3.877], [8.86, 9.553, 7.383]]}}, "structure_relaxed_by_dft": {"cubic_cell_side_angstrom": 11.077, "positions_angstrom": {"In": [[0.01, 2.971, 9.95], [2.586, 4.979, 8.728], [4.956, 6.072, 5.945], [1.897, 9.367, 3.412], [3.267, 3.409, 4.619], [7.695, 8.271, 3.89], [3.907, 1.59, 10.2], [1.496, 7.383, 0.176], [1.85, 6.407, 5.598], [3.617, 9.815, 1.062], [7.545, 6.509, 8.174], [5.676, 0.548, 4.17], [3.172, 9.883, 6.665], [9.467, 2.005, 7.278], [4.274, 6.491, 2.659], [10.737, 3.354, 4.436], [0.906, 8.049, 8.02], [6.08, 1.06, 7.788], [8.611, 1.929, 1.425], [2.536, 4.358, 0.774]], "O": [[8.428, 8.716, 5.886], [4.07, 1.846, 8.048], [3.326, 5.555, 4.41], [5.205, 10.236, 7.695], [0.767, 3.046, 0.771], [7.004, 5.284, 9.805], [2.179, 2.836, 6.275], [5.78, 7.272, 4.145], [0.481, 10.284, 4.492], [5.809, 6.717, 1.274], [2.83, 0.071, 2.502], [10.608, 7.088, 1.188], [3.278, 5.957, 7.145], [10.429, 1.309, 5.471], [10.606, 1.136, 8.948], [1.751, 9.012, 1.365], [0.906, 7.334, 3.774], [8.97, 3.478, 5.769], [1.641, 8.403, 6.122], [1.566, 2.694, 3.491], [2.684, 9.224, 8.581], [3.814, 8.504, 3.238], [1.847, 0.632, 10.749], [1.983, 2.918, 8.919], [4.989, 3.913, 5.846], [10.447, 3.805, 8.077], [1.366, 5.452, 10.35], [7.988, 8.618, 1.81], [9.445, 6.291, 7.465], [6.885, 4.108, 3.752], [6.787, 1.551, 2.589], [4.099, 4.724, 10.226], [3.815, 7.881, 10.703], [9.053, 2.876, 10.684], [6.515, 9.033, 10.42], [6.841, 3.471, 0.924], [8.176, 0.102, 0.494], [6.029, 1.761, 9.861], [0.428, 8.865, 9.87], [5.558, 7.238, 8.731], [10.632, 9.732, 7.514], [5.644, 10.234, 1.791], [0.129, 5.025, 5.677], [8.275, 8.494, 8.66], [3.418, 2.433, 0.921], [4.368, 10.656, 10.43], [7.519, 2.88, 7.942], [1.899, 0.487, 7.602], [6.261, 9.671, 4.379], [6.53, 1.575, 5.791], [9.518, 2.088, 3.233], [4.522, 4.396, 2.203], [0.829, 6.016, 7.812], [6.909, 5.597, 6.46], [11.052, 0.411, 2.171], [8.855, 10.391, 3.757], [2.428, 6.168, 1.692], [10.776, 4.745, 2.823], [8.173, 0.143, 7.545], [4.4, 8.155, 5.985], [3.983, 10.376, 4.853], [4.644, 2.245, 3.539], [9.139, 6.849, 3.707]], "Si": [[4.856, 8.793, 4.548], [2.506, 2.029, 7.6], [10.583, 5.203, 7.223]], "Sn": [[0.928, 10.766, 9.288], [7.243, 3.321, 9.938], [6.977, 3.618, 5.884], [1.7, 1.507, 1.731], [5.28, 6.304, 10.548], [4.687, 9.065, 9.229]], "W": [[10.659, 6.506, 2.844], [5.914, 3.277, 2.523], [7.087, 9.791, 0.842], [10.278, 0.33, 3.869], [8.853, 9.546, 7.374]]}}, "run_times": ["r²SCAN response to a field in our DFT code, 4 runs (97 to 100 atoms): 29 to 34 s each on one H100."]}